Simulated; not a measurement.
{"formula": "CuBSeS", "space_group": "I2_12_12_1", "property": "relaxed structure and formation energy", "method": {"name": "r²SCAN", "program": "dft", "known_error": "On compounds other than oxides and halides in our tests, it missed measured formation enthalpies by 0.06 eV per atom and volumes by 1.6% on average. Its competing phases and elements may have used any of our builds. Put on one zero, their energies agreed within 0.13 meV per atom in nine of ten, but about one magnetic run in fifty ended in another state."}, "notes": ["A learned potential took the relaxation's first steps, and DFT finished it. No distortion of lower symmetry was looked for, except any that an order of spins or orbitals brings, so the crystal may be unstable against one.", "The hull is built from a list of measured and predicted phases of these elements, in the same method. Most of those were relaxed by a learned potential and then loosely by DFT, which in a few left the potential's cell as it was.", "In our tests the cohesive energies of 22 transition metals missed by 0.4 eV per atom on average, and a compound carries its elements' errors in proportion.", "Our list of phases has no other structure of this formula, so none was compared.", "r²SCAN puts Cu's and Ag's filled d levels too high, so such a compound's gap is typically 0.6 to 1.1 eV too narrow, and can close."], "structure": {"cell": {"a": 5.032, "b": 5.237, "c": 9.355}, "sites": [["Cu", "4c", 0, 0.25, 0.1079], ["B", "4c", 0, 0.25, 0.6181], ["Se", "4a", 0.2905, 0, 0.25], ["S", "4b", 0.25, 0.5593, 0]], "relaxed_in": "r²SCAN", "before_relaxation": {"source": "a calculated one from the Open Quantum Materials Database", "space_group": "I2_12_12_1", "cell": {"a": 5.071, "b": 5.276, "c": 9.388}, "sites": [["Cu", "4c", 0, 0.25, 0.1083], ["B", "4c", 0, 0.25, 0.6175], ["Se", "4a", 0.2919, 0, 0.25], ["S", "4b", 0.25, 0.561, 0]]}}, "values": {"formation_energy_eV_per_atom": -0.306, "energy_above_hull_meV_per_atom": 37, "cohesive_energy_eV_per_atom": 4.2, "band_gap_eV": 1.84, "gap_is_direct": true, "least_direct_gap_eV": 1.84, "density_g_per_cm3": 4.99, "volume_Å3_per_atom": 15.41, "magnetic_order": "none", "dimensions_of_bonding": 3, "is_polar": false, "nearest_neighbours_Å": {"B–S": 1.95, "B–Se": 2.09, "Cu–S": 2.29}, "neighbours": {"Cu": "2 S at 2.29 Å and 2 Se at 2.37 Å [CuS₂Se₂ tetrahedron, angles 101 to 128°]", "B": "2 S at 1.95 Å and 2 Se at 2.09 Å", "Se": "2 B at 2.09 Å (119° apart) and 2 Cu at 2.37 Å", "S": "2 B at 1.95 Å (118° apart) and 2 Cu at 2.29 Å"}, "shortest_distances_of_other_pairs_Å": {"Cu–Cu": 3.23}, "lowest_mixture_of_other_formulas": [{"formula": "Cu3BSe4", "space_group": "I-42m", "share_of_atoms": 0.5, "formation_energy_eV_per_atom": -0.224, "structure_is_from": "Alexandria"}, {"formula": "BS", "space_group": "C2/m", "share_of_atoms": 0.25, "formation_energy_eV_per_atom": -0.479, "structure_is_from": "our own calculations"}, {"formula": "CuBS2", "space_group": "I-42d", "share_of_atoms": 0.25, "formation_energy_eV_per_atom": -0.446, "structure_is_from": "the Materials Project"}], "energy_above_that_mixture_meV_per_atom": 37}, "notes_on_the_results": {"notes": ["Through its 2 Se and 2 S, Cu shares corners with 4 Cu (Cu–S/Se–Cu 90 to 104°) and 8 B. Through its 2 Se and 2 S, B shares corners with 8 Cu and 4 B (B–S/Se–B 118 to 119°).", "The formation energy is relative to fcc Cu, α-rhombohedral B, trigonal Se and orthorhombic S₈.", "No moments survive from a start with parallel spins.", "The band gap is direct, at Γ. The conduction bands are as low at a point near k = (0.23, 0, 1), to within 0.01 eV. Here k is in the reciprocal axes of the conventional cell."]}, "run_times": {"relaxation_and_ground_state": ["The learned potential PET-MAD, first guess at the structure, which DFT may not use (8 atoms): 10 s on 4 vCPUs (Intel Xeon).", "r²SCAN single point, 2 runs (8 atoms): 10 s (300 k-points) and 11 s (75 k-points, spin-polarised) on 4 vCPUs (AMD EPYC).", "r²SCAN relaxation (8 atoms, 75 k-points, 4 steps): 10 s on 4 vCPUs (AMD EPYC).", "r²SCAN single point with band energies, 3 runs (8 atoms, 75 k-points): from 6 s (bands at 11 k-points) to 11 s (bands at 95 k-points) on 4 vCPUs (AMD EPYC), summing to 25 s.", "Together these used 4.4 vCPU-minutes."]}}